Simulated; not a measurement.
{"material": "amorphous Ti₀.₉Sc₀.₁O₁.₉₅ on GaAs", "family": "amorphous insulators on silicon, germanium and other cubic channels", "design": {"channel": "GaAs", "host": "Ti", "guest": "Sc", "share": 0.1, "nitrogen": 0}, "what": "one periodic stack of amorphous Ti₀.₉Sc₀.₁O₁.₉₅ and GaAs(001), with two interfaces", "formula": "Ga48Sc4Ti40As40O98", "method": "A stack is periodic, with two abrupt interfaces on GaAs(001), and has no native oxide, interlayer, hydrogen or fixed charge. Both of the channel's faces end in Ga. The insulator has just enough extra anions to take the electrons of the faces' cut bonds. The insulator was melted and quenched between the faces by the learned potential PET-MAD, with every mass set to 25 u, under restraints that keep the channel whole, its back bonds free of anions, the anions apart and the film unpolarised. Then r²SCAN relaxed it for up to about eight steps at one k-point, with the channel's inner planes held, and lined up the two sides by the potentials at their atoms. The insulator's edges are medians over 6 cells of the glass alone, which PET-MAD quenched and r²SCAN relaxed. They are from PBE0 with 1/ε∞ of exact exchange, in one snapshot of PET-MAD's zero-point and 300 K vibrations. The channel's edges are HSE06's at r²SCAN's lattice, with the valence edge raised as spin–orbit coupling raises r²SCAN's. The code is our DFT code, but for the channel's lattice and spin–orbit shift and the glass's ε∞, which are VASP's.", "check_against_measurements": {"summary": "This method failed its check, against internal photoemission from one group on 12 channels and photoemission from seven groups on silicon. Between channels, a change in the insulator's conduction edge over the channel's valence edge was 0.68 eV off (root mean square), where 0.5 was allowed and predicting no change gives 0.70. A change of insulator was 0.69 eV off for electrons, against 0.64, and 0.87 for holes, against 0.92. Without silica, both were about twice as far off as predicting no change. Against internal photoemission, the conduction edges of insulators other than silica lay 0.5 eV too low on silicon, on average, and 0.5 eV too high on germanium. Barriers for holes were 0.7 eV too high on average, and Al₂O₃'s and HfO₂'s on silicon 0.9 to 2.3 eV too high. Nine of the alloy channels weren't compared, SiGe among them. The channel's gap, which the barrier for electrons subtracts, is unchecked, as are the density, the permittivity and the bonds.", "properties": {}}, "caveats": ["The potential feels no long-range field, and it sets where the ions near the interface end up, and so the interface's dipole. Melting eight pairs again in r²SCAN moved their mean barriers by up to 0.7 eV, and the standard errors leave that out.", "A stack has a gap if r²SCAN gives it over 0.3 eV at its one k-point. The others are averaged in, and the mean is unsound if they are the majority.", "By our own rule, a cell is partly crystallised if its cations' strongest Bragg peak is over half a perfect crystal's. Glassy ones have 0.15 to 0.4 of it, and some lie between.", "The hybrid's gaps of these glasses can miss those of real films by about 2 eV either way. Silica's is 9.9 eV against a measured 8.9 (Afanas'ev and Stesmans, 2000)."], "this_stack": {"electron_barrier_ev": 0.746, "hole_barrier_ev": 2.791, "r2scan_gap_at_one_k_point_ev": 1.33}, "mean_of_all_stacks": {"electron_barrier_ev": 0.654, "hole_barrier_ev": 2.881, "percent_with_a_gap": 100.0}, "partly_crystallised": false, "strongest_bragg_peak_of_the_cations": 0.196, "mean_atom_of_the_channel_faces": {"bonds_to_insulator_anions": 1.938, "bonds_to_insulator_cations": 0.125, "bonds_along_the_face": 0.0, "share_with_under_four_bonds": 0.125}, "largest_force_left_ev_angstrom": 0.111, "quench_ps": 14.4, "structure_from_learned_potential": {"lattice_angstrom": [[11.336, 0.0, 0.0], [0.0, 11.336, 0.0], [0.0, 0.0, 30.202]], "sites_fractional": [["Ga", 0.0103, 0.0153, 0.4672], ["Ga", 0.2559, 0.2948, 0.478], ["Ga", 0.0125, 0.5195, 0.4698], ["Ga", 0.2258, 0.7191, 0.4821], ["Ga", 0.511, 0.0226, 0.4672], ["Ga", 0.7459, 0.2021, 0.4633], ["Ga", 0.4752, 0.4619, 0.4574], ["Ga", 0.7612, 0.8025, 0.4647], ["As", 0.1225, 0.3817, 0.4227], ["As", 0.3624, 0.1374, 0.4288], ["As", 0.1353, 0.8699, 0.4283], ["As", 0.3705, 0.6285, 0.4264], ["As", 0.6336, 0.3615, 0.4221], ["As", 0.8828, 0.1173, 0.4129], ["As", 0.6121, 0.8827, 0.4174], ["As", 0.8687, 0.6344, 0.4266], ["Ga", 0.0023, 0.255, 0.374], ["Ga", 0.2532, 0.9994, 0.3787], ["Ga", 0.0019, 0.7527, 0.3782], ["Ga", 0.2506, 0.5029, 0.3758], ["Ga", 0.4957, 0.2472, 0.3763], ["Ga", 0.7479, 0.9976, 0.3719], ["Ga", 0.4948, 0.746, 0.3751], ["Ga", 0.7518, 0.5015, 0.3771], ["As", 0.125, 0.125, 0.3284], ["As", 0.375, 0.375, 0.3284], ["As", 0.125, 0.625, 0.3284], ["As", 0.375, 0.875, 0.3284], ["As", 0.625, 0.125, 0.3284], ["As", 0.875, 0.375, 0.3284], ["As", 0.625, 0.625, 0.3284], ["As", 0.875, 0.875, 0.3284], ["Ga", 0.0, 0.0, 0.2815], ["Ga", 0.25, 0.25, 0.2815], ["Ga", 0.0, 0.5, 0.2815], ["Ga", 0.25, 0.75, 0.2815], ["Ga", 0.5, 0.0, 0.2815], ["Ga", 0.75, 0.25, 0.2815], ["Ga", 0.5, 0.5, 0.2815], ["Ga", 0.75, 0.75, 0.2815], ["As", 0.125, 0.375, 0.2346], ["As", 0.375, 0.125, 0.2346], ["As", 0.125, 0.875, 0.2346], ["As", 0.375, 0.625, 0.2346], ["As", 0.625, 0.375, 0.2346], ["As", 0.875, 0.125, 0.2346], ["As", 0.625, 0.875, 0.2346], ["As", 0.875, 0.625, 0.2346], ["Ga", 0.0, 0.25, 0.1877], ["Ga", 0.25, 0.0, 0.1877], ["Ga", 0.0, 0.75, 0.1877], ["Ga", 0.25, 0.5, 0.1877], ["Ga", 0.5, 0.25, 0.1877], ["Ga", 0.75, 0.0, 0.1877], ["Ga", 0.5, 0.75, 0.1877], ["Ga", 0.75, 0.5, 0.1877], ["As", 0.125, 0.125, 0.1408], ["As", 0.375, 0.375, 0.1408], ["As", 0.125, 0.625, 0.1408], ["As", 0.375, 0.875, 0.1408], ["As", 0.625, 0.125, 0.1408], ["As", 0.875, 0.375, 0.1408], ["As", 0.625, 0.625, 0.1408], ["As", 0.875, 0.875, 0.1408], ["Ga", 0.9879, 0.0046, 0.0912], ["Ga", 0.2454, 0.255, 0.0958], ["Ga", 0.0034, 0.4985, 0.0939], ["Ga", 0.2416, 0.7573, 0.0931], ["Ga", 0.4982, 0.0001, 0.0927], ["Ga", 0.7518, 0.248, 0.0929], ["Ga", 0.5011, 0.498, 0.0962], ["Ga", 0.7499, 0.7583, 0.091], ["As", 0.1271, 0.376, 0.0462], ["As", 0.3647, 0.1275, 0.0523], ["As", 0.1174, 0.8867, 0.0452], ["As", 0.3711, 0.6183, 0.0517], ["As", 0.6211, 0.3711, 0.0476], ["As", 0.8566, 0.1243, 0.04], ["As", 0.6234, 0.8861, 0.0399], ["As", 0.8896, 0.632, 0.046], ["Ga", 0.0116, 0.2348, 0.0015], ["Ga", 0.2262, 0.0339, 0.9998], ["Ga", 0.0329, 0.7399, 0.9951], ["Ga", 0.2887, 0.4667, 0.0027], ["Ga", 0.4817, 0.2482, 0.0037], ["Ga", 0.6943, 0.0484, 0.9838], ["Ga", 0.5103, 0.7254, 0.0082], ["Ga", 0.7298, 0.5271, 0.0133], ["O", 0.1261, 0.3572, 0.9045], ["O", 0.0403, 0.6751, 0.853], ["O", 0.4845, 0.2748, 0.7363], ["O", 0.7486, 0.6153, 0.9056], ["Sc", 0.3956, 0.5709, 0.6213], ["O", 0.8748, 0.9197, 0.477], ["O", 0.7112, 0.3285, 0.9007], ["Ti", 0.9138, 0.7522, 0.6404], ["O", 0.9506, 0.9905, 0.8097], ["O", 0.4986, 0.7111, 0.741], ["O", 0.1165, 0.1332, 0.9783], ["O", 0.8945, 0.4805, 0.8792], ["Sc", 0.8027, 0.6246, 0.5601], ["O", 0.8478, 0.0776, 0.7338], ["O", 0.294, 0.7648, 0.5334], ["Ti", 0.517, 0.264, 0.5918], ["Ti", 0.0775, 0.5266, 0.5655], ["Ti", 0.9862, 0.2632, 0.5368], ["O", 0.5565, 0.5309, 0.8871], ["O", 0.2668, 0.7275, 0.881], ["O", 0.2242, 0.5048, 0.5918], ["Ti", 0.4007, 0.0696, 0.917], ["Ti", 0.9816, 0.148, 0.8277], ["O", 0.2168, 0.7684, 0.7203], ["O", 0.6397, 0.4704, 0.7216], ["O", 0.703, 0.2433, 0.7361], ["Ti", 0.2396, 0.0244, 0.8166], ["O", 0.2631, 0.7162, 0.6274], ["Ti", 0.0492, 0.2493, 0.636], ["Ti", 0.9223, 0.8944, 0.7636], ["O", 0.9717, 0.6107, 0.5945], ["Ti", 0.1994, 0.6538, 0.685], ["O", 0.6915, 0.9995, 0.8349], ["Ti", 0.5938, 0.6552, 0.919], ["O", 0.1344, 0.105, 0.8455], ["O", 0.7162, 0.8333, 0.5247], ["O", 0.8294, 0.2888, 0.5033], ["Ti", 0.724, 0.902, 0.8822], ["O", 0.934, 0.3388, 0.9637], ["O", 0.6243, 0.9064, 0.6003], ["O", 0.1118, 0.5316, 0.7161], ["Ti", 0.8904, 0.8739, 0.5376], ["Ti", 0.727, 0.4919, 0.6625], ["O", 0.0135, 0.2824, 0.6997], ["Sc", 0.3199, 0.1994, 0.7405], ["Ti", 0.261, 0.3339, 0.5888], ["Ti", 0.4966, 0.5717, 0.7178], ["O", 0.9338, 0.4707, 0.7571], ["O", 0.0269, 0.2684, 0.7909], ["O", 0.5914, 0.336, 0.5449], ["O", 0.8151, 0.1824, 0.814], ["Sc", 0.7154, 0.1694, 0.8731], ["O", 0.0357, 0.703, 0.6739], ["Ti", 0.6109, 0.3613, 0.7671], ["Ti", 0.2833, 0.3609, 0.9106], ["O", 0.0353, 0.9244, 0.7238], ["Ti", 0.7808, 0.1305, 0.6047], ["O", 0.412, 0.934, 0.6258], ["O", 0.1882, 0.2978, 0.5347], ["O", 0.6046, 0.8056, 0.8951], ["O", 0.8037, 0.357, 0.6723], ["O", 0.8424, 0.2637, 0.5804], ["O", 0.916, 0.1426, 0.6484], ["O", 0.9453, 0.7296, 0.7634], ["O", 0.3718, 0.1841, 0.5874], ["Ti", 0.0862, 0.9847, 0.5849], ["Ti", 0.9112, 0.6662, 0.8903], ["O", 0.4452, 0.7154, 0.951], ["O", 0.7376, 0.5184, 0.5149], ["O", 0.9255, 0.2031, 0.8825], ["O", 0.3654, 0.9268, 0.72], ["O", 0.3323, 0.4023, 0.8555], ["Ti", 0.7123, 0.4647, 0.873], ["O", 0.3698, 0.1358, 0.7989], ["Ti", 0.56, 0.1825, 0.6945], ["O", 0.7532, 0.9041, 0.7575], ["O", 0.1241, 0.6022, 0.5053], ["O", 0.6505, 0.0915, 0.4901], ["Ti", 0.73, 0.9556, 0.6985], ["O", 0.5757, 0.2882, 0.6468], ["Ti", 0.4958, 0.0599, 0.8278], ["O", 0.2098, 0.2541, 0.6409], ["O", 0.5597, 0.1351, 0.9716], ["O", 0.6291, 0.6232, 0.9826], ["Ti", 0.1791, 0.7211, 0.8311], ["Ti", 0.3273, 0.0606, 0.6308], ["Ti", 0.6048, 0.7731, 0.6293], ["O", 0.3799, 0.3871, 0.494], ["O", 0.3249, 0.2059, 0.9142], ["O", 0.0485, 0.37, 0.5977], ["O", 0.5974, 0.1862, 0.8085], ["O", 0.8461, 0.8678, 0.6744], ["O", 0.5675, 0.5922, 0.6575], ["Ti", 0.8477, 0.2139, 0.6978], ["Ti", 0.9644, 0.349, 0.9062], ["O", 0.6835, 0.4264, 0.815], ["Ti", 0.7402, 0.3837, 0.5457], ["O", 0.0418, 0.9549, 0.5284], ["O", 0.2734, 0.5176, 0.9422], ["O", 0.2406, 0.9645, 0.5789], ["O", 0.9601, 0.7091, 0.9432], ["Ti", 0.3349, 0.8161, 0.587], ["O", 0.4762, 0.7187, 0.5941], ["O", 0.3545, 0.0016, 0.8635], ["O", 0.607, 0.8469, 0.6849], ["O", 0.8353, 0.6026, 0.6823], ["O", 0.749, 0.0185, 0.9259], ["O", 0.4904, 0.955, 0.523], ["O", 0.7564, 0.723, 0.6127], ["O", 0.2353, 0.3549, 0.7609], ["O", 0.4111, 0.4006, 0.5989], ["O", 0.7446, 0.4807, 0.6], ["O", 0.8435, 0.8054, 0.8702], ["Ti", 0.29, 0.6796, 0.9366], ["O", 0.4038, 0.1351, 0.6799], ["O", 0.4635, 0.4763, 0.7723], ["O", 0.3823, 0.3537, 0.9752], ["O", 0.183, 0.0088, 0.6582], ["O", 0.711, 0.1058, 0.6651], ["O", 0.9799, 0.861, 0.6004], ["O", 0.1875, 0.7164, 0.9781], ["O", 0.6243, 0.1301, 0.5821], ["Ti", 0.0603, 0.3749, 0.7478], ["O", 0.3332, 0.9788, 0.9591], ["Ti", 0.1906, 0.9403, 0.7145], ["O", 0.4918, 0.9185, 0.7983], ["O", 0.0525, 0.1451, 0.5839], ["Ti", 0.7241, 0.0895, 0.7796], ["Ti", 0.3191, 0.4571, 0.799], ["Ti", 0.9587, 0.6071, 0.7257], ["O", 0.8159, 0.0145, 0.5669], ["O", 0.9135, 0.7244, 0.5251], ["O", 0.5921, 0.0397, 0.7314], ["O", 0.3491, 0.5613, 0.6864], ["O", 0.983, 0.4369, 0.5238], ["O", 0.0283, 0.1682, 0.4938], ["Ti", 0.633, 0.9794, 0.5467], ["O", 0.2424, 0.5936, 0.8003], ["Ti", 0.4992, 0.881, 0.7401], ["O", 0.5442, 0.0974, 0.8864], ["O", 0.1906, 0.8697, 0.8078], ["O", 0.2011, 0.0683, 0.7533]]}, "structure_after_r2scan": {"lattice_angstrom": [[11.336, 0.0, 0.0], [0.0, 11.336, 0.0], [0.0, 0.0, 30.202]], "sites_fractional": [["Ga", 0.0112, 0.0154, 0.4634], ["Ga", 0.2611, 0.293, 0.4773], ["Ga", 0.0183, 0.5204, 0.47], ["Ga", 0.2311, 0.7185, 0.4822], ["Ga", 0.5162, 0.0209, 0.4678], ["Ga", 0.746, 0.2045, 0.4629], ["Ga", 0.4794, 0.4626, 0.4588], ["Ga", 0.7652, 0.7961, 0.4632], ["As", 0.1255, 0.3809, 0.4229], ["As", 0.3658, 0.1349, 0.4296], ["As", 0.1383, 0.8679, 0.4274], ["As", 0.3738, 0.6273, 0.4266], ["As", 0.634, 0.3616, 0.4219], ["As", 0.8817, 0.1195, 0.412], ["As", 0.6144, 0.8811, 0.4179], ["As", 0.8729, 0.6318, 0.4262], ["Ga", 0.0041, 0.2564, 0.3738], ["Ga", 0.2543, 0.9992, 0.3784], ["Ga", 0.003, 0.7527, 0.3777], ["Ga", 0.2518, 0.5028, 0.3759], ["Ga", 0.4957, 0.2467, 0.3764], ["Ga", 0.7476, 0.9971, 0.3719], ["Ga", 0.4955, 0.746, 0.375], ["Ga", 0.7527, 0.5013, 0.3769], ["As", 0.125, 0.125, 0.3284], ["As", 0.375, 0.375, 0.3284], ["As", 0.125, 0.625, 0.3284], ["As", 0.375, 0.875, 0.3284], ["As", 0.625, 0.125, 0.3284], ["As", 0.875, 0.375, 0.3284], ["As", 0.625, 0.625, 0.3284], ["As", 0.875, 0.875, 0.3284], ["Ga", 0.0, 0.0, 0.2815], ["Ga", 0.25, 0.25, 0.2815], ["Ga", 0.0, 0.5, 0.2815], ["Ga", 0.25, 0.75, 0.2815], ["Ga", 0.5, 0.0, 0.2815], ["Ga", 0.75, 0.25, 0.2815], ["Ga", 0.5, 0.5, 0.2815], ["Ga", 0.75, 0.75, 0.2815], ["As", 0.125, 0.375, 0.2346], ["As", 0.375, 0.125, 0.2346], ["As", 0.125, 0.875, 0.2346], ["As", 0.375, 0.625, 0.2346], ["As", 0.625, 0.375, 0.2346], ["As", 0.875, 0.125, 0.2346], ["As", 0.625, 0.875, 0.2346], ["As", 0.875, 0.625, 0.2346], ["Ga", 0.0, 0.25, 0.1877], ["Ga", 0.25, 0.0, 0.1877], ["Ga", 0.0, 0.75, 0.1877], ["Ga", 0.25, 0.5, 0.1877], ["Ga", 0.5, 0.25, 0.1877], ["Ga", 0.75, 0.0, 0.1877], ["Ga", 0.5, 0.75, 0.1877], ["Ga", 0.75, 0.5, 0.1877], ["As", 0.125, 0.125, 0.1408], ["As", 0.375, 0.375, 0.1408], ["As", 0.125, 0.625, 0.1408], ["As", 0.375, 0.875, 0.1408], ["As", 0.625, 0.125, 0.1408], ["As", 0.875, 0.375, 0.1408], ["As", 0.625, 0.625, 0.1408], ["As", 0.875, 0.875, 0.1408], ["Ga", 0.9907, 0.0006, 0.0913], ["Ga", 0.2463, 0.2546, 0.0958], ["Ga", 0.0029, 0.4985, 0.0937], ["Ga", 0.245, 0.754, 0.0931], ["Ga", 0.5, 0.9981, 0.0932], ["Ga", 0.753, 0.2473, 0.0934], ["Ga", 0.5015, 0.4974, 0.0954], ["Ga", 0.7511, 0.7561, 0.0914], ["As", 0.1273, 0.3743, 0.0457], ["As", 0.3672, 0.1258, 0.0529], ["As", 0.1224, 0.8813, 0.0445], ["As", 0.3713, 0.6159, 0.0494], ["As", 0.6224, 0.3681, 0.0469], ["As", 0.8596, 0.1216, 0.0417], ["As", 0.6234, 0.8819, 0.0403], ["As", 0.8923, 0.6343, 0.046], ["Ga", 0.0177, 0.2259, 0.0024], ["Ga", 0.2329, 0.0291, 0.0004], ["Ga", 0.0518, 0.7255, 0.9939], ["Ga", 0.2878, 0.4623, 0.0011], ["Ga", 0.4838, 0.2438, 0.0033], ["Ga", 0.6977, 0.0445, 0.9881], ["Ga", 0.5131, 0.7217, 0.0059], ["Ga", 0.7367, 0.5228, 0.0141], ["O", 0.1446, 0.3361, 0.9054], ["O", 0.0516, 0.6574, 0.8554], ["O", 0.5033, 0.2623, 0.7432], ["O", 0.7654, 0.5902, 0.9088], ["Sc", 0.4075, 0.568, 0.6179], ["O", 0.8807, 0.9131, 0.4749], ["O", 0.7124, 0.3096, 0.8988], ["Ti", 0.9301, 0.7432, 0.6382], ["O", 0.9728, 0.9857, 0.8072], ["O", 0.5099, 0.7107, 0.7383], ["O", 0.1242, 0.1278, 0.978], ["O", 0.9076, 0.4564, 0.8782], ["Sc", 0.8, 0.6317, 0.5565], ["O", 0.8554, 0.0794, 0.7327], ["O", 0.2987, 0.7696, 0.5332], ["Ti", 0.5306, 0.2592, 0.593], ["Ti", 0.0851, 0.523, 0.5654], ["Ti", 0.9893, 0.2619, 0.5348], ["O", 0.5714, 0.5196, 0.8856], ["O", 0.2846, 0.711, 0.8749], ["O", 0.234, 0.4967, 0.5906], ["Ti", 0.4266, 0.0604, 0.9214], ["Ti", 0.9982, 0.1409, 0.8267], ["O", 0.2414, 0.7629, 0.7192], ["O", 0.6549, 0.4787, 0.718], ["O", 0.7145, 0.2548, 0.7317], ["Ti", 0.2507, 0.0119, 0.8226], ["O", 0.2741, 0.7108, 0.6256], ["Ti", 0.0572, 0.2486, 0.6343], ["Ti", 0.9535, 0.8726, 0.7659], ["O", 0.9795, 0.611, 0.5938], ["Ti", 0.216, 0.6514, 0.683], ["O", 0.7608, 0.972, 0.843], ["Ti", 0.6106, 0.6418, 0.9193], ["O", 0.1472, 0.0968, 0.8504], ["O", 0.728, 0.8196, 0.5249], ["O", 0.8364, 0.2934, 0.5006], ["Ti", 0.7601, 0.8876, 0.8937], ["O", 0.9407, 0.3245, 0.9625], ["O", 0.6363, 0.9016, 0.5992], ["O", 0.1298, 0.5225, 0.713], ["Ti", 0.9023, 0.8669, 0.5345], ["Ti", 0.7454, 0.4951, 0.6596], ["O", 0.0273, 0.2758, 0.6993], ["Sc", 0.3417, 0.1792, 0.7446], ["Ti", 0.2769, 0.3287, 0.5866], ["Ti", 0.5079, 0.5722, 0.7145], ["O", 0.9526, 0.4597, 0.755], ["O", 0.0471, 0.2635, 0.7916], ["O", 0.603, 0.3297, 0.5446], ["O", 0.833, 0.172, 0.8127], ["Sc", 0.736, 0.1477, 0.8746], ["O", 0.0535, 0.7015, 0.673], ["Ti", 0.6259, 0.37, 0.7625], ["Ti", 0.3009, 0.3516, 0.91], ["O", 0.0507, 0.9123, 0.7233], ["Ti", 0.7928, 0.1242, 0.6031], ["O", 0.4245, 0.9266, 0.6285], ["O", 0.1952, 0.2938, 0.5348], ["O", 0.635, 0.7902, 0.8975], ["O", 0.8202, 0.3608, 0.6696], ["O", 0.8477, 0.2574, 0.5776], ["O", 0.9252, 0.1424, 0.6474], ["O", 0.9825, 0.7092, 0.766], ["O", 0.3877, 0.1784, 0.5887], ["Ti", 0.091, 0.9833, 0.5797], ["Ti", 0.9322, 0.6326, 0.897], ["O", 0.4567, 0.7059, 0.9475], ["O", 0.7364, 0.5212, 0.5127], ["O", 0.937, 0.1871, 0.8827], ["O", 0.3862, 0.9328, 0.7311], ["O", 0.3448, 0.399, 0.8541], ["Ti", 0.7227, 0.447, 0.8729], ["O", 0.3874, 0.1119, 0.8029], ["Ti", 0.5827, 0.1783, 0.6975], ["O", 0.7892, 0.8885, 0.7565], ["O", 0.1335, 0.5985, 0.5054], ["O", 0.6568, 0.0887, 0.4901], ["Ti", 0.7578, 0.9558, 0.6983], ["O", 0.5882, 0.282, 0.6483], ["Ti", 0.5084, 0.0289, 0.8319], ["O", 0.2186, 0.252, 0.637], ["O", 0.5602, 0.1268, 0.9712], ["O", 0.6358, 0.6189, 0.9835], ["Ti", 0.1839, 0.7053, 0.8291], ["Ti", 0.3436, 0.0563, 0.6343], ["Ti", 0.6155, 0.7711, 0.6304], ["O", 0.3842, 0.3851, 0.4945], ["O", 0.3614, 0.2008, 0.9115], ["O", 0.0463, 0.3712, 0.5985], ["O", 0.6248, 0.1374, 0.8141], ["O", 0.8627, 0.8667, 0.6693], ["O", 0.5796, 0.5943, 0.6549], ["Ti", 0.8594, 0.2145, 0.6977], ["Ti", 0.9818, 0.3306, 0.9065], ["O", 0.6957, 0.4151, 0.8134], ["Ti", 0.7482, 0.3858, 0.5435], ["O", 0.0544, 0.9497, 0.5237], ["O", 0.2774, 0.5124, 0.9405], ["O", 0.2464, 0.9639, 0.5847], ["O", 0.9972, 0.6286, 0.9496], ["Ti", 0.3455, 0.8158, 0.5869], ["O", 0.4858, 0.7188, 0.5928], ["O", 0.3683, 0.9823, 0.8678], ["O", 0.6271, 0.8477, 0.6855], ["O", 0.8562, 0.6024, 0.6809], ["O", 0.7691, 0.0124, 0.9341], ["O", 0.4998, 0.9496, 0.5235], ["O", 0.7649, 0.7176, 0.6135], ["O", 0.2557, 0.3409, 0.7603], ["O", 0.4269, 0.3975, 0.5971], ["O", 0.7575, 0.4818, 0.5971], ["O", 0.8829, 0.7893, 0.8958], ["Ti", 0.3021, 0.6722, 0.9321], ["O", 0.4251, 0.1305, 0.6827], ["O", 0.4765, 0.4771, 0.7683], ["O", 0.3821, 0.3475, 0.9746], ["O", 0.2143, 0.0122, 0.6691], ["O", 0.724, 0.1016, 0.6646], ["O", 0.9922, 0.8568, 0.5967], ["O", 0.2038, 0.7314, 0.9712], ["O", 0.635, 0.1228, 0.5825], ["Ti", 0.0809, 0.3653, 0.747], ["O", 0.3468, 0.9768, 0.9615], ["Ti", 0.2112, 0.934, 0.7215], ["O", 0.5457, 0.8981, 0.8008], ["O", 0.057, 0.143, 0.5822], ["Ti", 0.7512, 0.0532, 0.7863], ["Ti", 0.3337, 0.4493, 0.7971], ["Ti", 0.9812, 0.5955, 0.724], ["O", 0.8277, 0.0088, 0.5644], ["O", 0.9256, 0.7172, 0.5232], ["O", 0.621, 0.0317, 0.7337], ["O", 0.3629, 0.556, 0.6831], ["O", 0.99, 0.4357, 0.5235], ["O", 0.0314, 0.1647, 0.493], ["Ti", 0.6431, 0.9744, 0.5462], ["O", 0.2453, 0.5787, 0.7965], ["Ti", 0.5259, 0.8779, 0.7408], ["O", 0.5719, 0.0536, 0.8889], ["O", 0.1953, 0.8586, 0.8078], ["O", 0.2093, 0.0618, 0.7604]]}, "definitions": "The barrier for holes is the channel's valence edge less the insulator's, and that for electrons is the insulator's conduction edge less the channel's. By our own rule, the glass's valence edge passes over one filled level for every 20 anions, which in oxides usually puts it 0.2 to 0.7 eV under the highest, and with nitrogen can put it further. Its conduction edge passes over up to as many empty levels that are spread over fewer than ten atoms.", "run_times": ["r²SCAN and HSE06 on the channel's crystal in our DFT code (8 atoms): 46 s on 16 vCPUs (Intel Xeon).", "melt, quench and vibrations of the glass with PET-MAD, 6 runs (106 atoms): 1,578 to 1,669 s each on 4 vCPUs (AMD EPYC).", "r²SCAN relaxation of the glass in our DFT code, 6 runs (106 atoms): 140 to 824 s each on 16 vCPUs (AMD EPYC, Intel Xeon).", "levels of the glass in our DFT code, once with HSE06 and twice with dielectric-dependent PBE0, 6 runs (106 atoms): 296 to 1,146 s each on 16 vCPUs (AMD EPYC, Intel Xeon).", "melt and quench of the insulator on the channel with PET-MAD, 10 runs (230 atoms): 1,142 to 4,284 s each on 16 vCPUs (AMD EPYC).", "r²SCAN relaxation of the stack in our DFT code, 10 runs (230 atoms): 232 to 884 s each on 16 vCPUs (AMD EPYC, Intel Xeon)."]}